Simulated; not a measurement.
{"formula": "Ge3Te2Se", "space_group": "P3m1", "property": "electric field gradients and quadrupole couplings", "method": {"name": "r²SCAN+rVV10", "program": "dft", "known_error": "In our tests on 74 crystals, 83 quadrupole couplings of various elements lay typically 10% from the measured ones, and within 25% four times in five, though small ones can be far off."}, "notes": ["The gradients are for atoms at rest. Vzz is the tensor's principal value of largest size. A coupling is the size of eQVzz/h, for the isotope's tabulated quadrupole moment Q (Stone, IAEA, INDC(NDS)-0833, 2021). A site's number counts its element's sites in the structure's order.", "Spin–orbit coupling is left out, which can move the gradients at and beside Te. In our tests it moved some heavy elements' by next to nothing, and Bi's in Bi₂Se₃ by over half.", "The remaining notes are on the crystal's structure and ground state.", "Without spin–orbit coupling, a narrow gap in r²SCAN+rVV10 of a compound of Sb, Te, Hg or Tl can be too wide as well as too narrow.", "With spin–orbit coupling a gap in r²SCAN+rVV10 is usually too narrow, so it needn't be nearer the real one than the gap without."], "caution": "The crystal's structure or ground state is in some doubt; see the notes after the results.", "structure": {"cell": {"a": 4.093, "c": 10.597}, "sites": [["Ge", "1a", 0, 0, 0], ["Ge", "1b", "1/3", "2/3", 0.309], ["Ge", "1c", "2/3", "1/3", 0.6559], ["Te", "1a", 0, 0, 0.4506], ["Te", "1b", "1/3", "2/3", 0.797], ["Se", "1c", "2/3", "1/3", 0.1179]], "relaxed_in": "r²SCAN+rVV10", "starting_structure": "a calculated one from the Open Quantum Materials Database"}, "values": {"sites": {"Ge1": {"Vzz_1e21_V_per_m2": -1.95, "asymmetry": 0.0, "Vzz_axis": "along c", "isotope": "73Ge", "quadrupole_coupling_size_MHz": 9.25, "highest_NQR_line_MHz": 1.54}, "Ge2": {"Vzz_1e21_V_per_m2": -1.21, "asymmetry": 0.0, "Vzz_axis": "along c", "isotope": "73Ge", "quadrupole_coupling_size_MHz": 5.72, "highest_NQR_line_MHz": 0.954}, "Ge3": {"Vzz_1e21_V_per_m2": -1.6, "asymmetry": 0.0, "Vzz_axis": "along c", "isotope": "73Ge", "quadrupole_coupling_size_MHz": 7.6, "highest_NQR_line_MHz": 1.27}, "Te1": {"Vzz_1e21_V_per_m2": -1.42, "asymmetry": 0.0}, "Te2": {"Vzz_1e21_V_per_m2": -2.12, "asymmetry": 0.0}, "Se": {"Vzz_1e21_V_per_m2": -8.71, "asymmetry": 0.0}}}, "ground_state": {"method": "r²SCAN+rVV10", "program": "dft", "energy_above_hull_meV_per_atom": 44, "magnetic_order": "none"}, "notes_on_the_results": {"notes": ["By Löwdin's projections, Ge1's p orbital along the axis of Vzz holds 0.72 electrons, and the two across it 0.67 each on average; Ge2's p orbital along the axis of Vzz holds 0.75 electrons, and the two across it 0.70 each on average; Ge3's p orbital along the axis of Vzz holds 0.79 electrons, and the two across it 0.73 each on average. These counts move charge from anions to cations, so they compare only between sites with like neighbours, and to about 0.03 electron. So small an imbalance says little about the gradient.", "The remaining notes are on the crystal's structure and ground state.", "Learned potentials relaxed some other structures of this formula and put them higher, and DFT didn't calculate them, so one may still be lower."]}, "run_times": {"this_property": ["r²SCAN+rVV10 single point with electric field gradients (6 atoms, 243 k-points): 15 s on 4 vCPUs (Intel Xeon).", "r²SCAN+rVV10 single point (6 atoms, 243 k-points): 14 s on 4 vCPUs (Intel Xeon).", "Together these used 1.9 vCPU-minutes."]}}